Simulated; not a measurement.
{"formula": "Ba2MgBiSb", "space_group": "Cmc2_1", "property": "refractive index and optical absorption", "method": {"name": "r²SCAN with spin–orbit coupling, by independent particles, with the shift that would give HSE06's gap without the coupling, and without excitons, local fields or phonons", "program": "dft", "known_error": "In our tests it missed 15 measured gaps of compounds of Tl, Pb or Bi by 0.4 eV on average, mostly too low, and eight refractive indices were 4% too high."}, "notes": ["Each transition is smeared by 0.1 eV, which limits how well an onset is placed.", "The remaining notes are on the crystal's structure and ground state.", "The ground state's two gaps alone don't show whether spin–orbit coupling has inverted the bands.", "Without spin–orbit coupling, the gap in r²SCAN+rVV10 of a compound of Pb, Bi or Po can be far wider than the real one, as it is in PbTe and Bi₂Te₃.", "With spin–orbit coupling a gap in r²SCAN+rVV10 is usually too narrow, unless the bands are inverted, so it needn't be nearer the real one than the gap without."], "values": {"refractive_index_at_long_wavelengths": 3.15, "electronic_permittivity": 9.94, "refractive_index_at_589_nm": 3.94, "refractive_index_at_589_nm_by_polarisation": {"along a": 3.96, "along b": 3.94, "along c": 3.93}, "birefringence_at_long_wavelengths": 0.063, "birefringence_at_589_nm": 0.03, "abbe_number": null, "onset_of_direct_absorption_at_1_per_μm_eV": 1.09, "onset_above_band_gap_eV": 0.21, "onset_of_direct_absorption_at_10_per_μm_eV": 1.73, "direct_absorption_at_589_nm_per_μm": 23, "efficiency_of_an_ideal_solar_cell_0.5_μm_thick_by_direct_absorption_percent": 24.4}, "structure": {"cell": {"a": 4.957, "b": 18.597, "c": 8.423}, "sites": [["Ba", "4a", 0, 0.033, 0], ["Ba", "4a", 0, 0.2022, 0.3171], ["Mg", "4a", 0, 0.4085, 0.145], ["Bi", "4a", 0, 0.1693, 0.7258], ["Sb", "4a", 0, 0.44, 0.7946]], "relaxed_in": "r²SCAN+rVV10", "starting_structure": "a calculated one from the Open Quantum Materials Database"}, "ground_state": {"method": "r²SCAN+rVV10", "program": "dft", "energy_above_hull_meV_per_atom": 5, "magnetic_order": "none"}, "notes_on_the_results": {"notes": ["Every transition is moved up by 0.10 eV, which without the coupling would make the least direct gap 1.28 eV, as in HSE06. The coupling narrows r²SCAN's least direct gap by 0.30 eV, to 0.87 eV, which the shift makes 0.98 eV. It narrows r²SCAN's band gap by 0.31 eV, and the same change turns the 1.19 eV in HSE06 into 0.89 eV.", "Some polarisation reaches 1 per μm at 1.05 eV, and at 1.28 eV all of them do, a spread of 0.23 eV. By axis, it is first reached at 1.28 eV along a, 1.07 eV along b and 1.05 eV along c.", "Up to 8 eV, the mean ε₂, smoothed, has a peak of 13 at 3.3 eV.", "Light of 589 nm lies above the direct gap, so the index there is the real part of a complex one, which we haven't tested and which can change fast with the wavelength. The mean index doesn't rise from 656 nm to 486, where it is 3.87 and 3.59, so it has no Abbe number.", "Sunlight (AM1.5G) offers 52.1 mA/cm² above the band gap of 0.89 eV, of which a film 500 nm thick on a mirror, with no reflection at its front, absorbs 44.5 by direct transitions. With only the radiative loss of a perfect absorber with that gap, a film's efficiency would be 24.4%.", "Without the coupling, by the same functional and shift, absorption would reach 1 per μm at 1.35 eV, which is 0.16 eV above its band gap of 1.19 eV; at 589 nm the absorption would be 19 per μm and the index 3.99; a film's efficiency would be 28.3%."]}, "run_times": {"this_property": ["r²SCAN single point, 2 runs (10 atoms): 15 s (24 k-points) and 37 s (144 k-points) on 4 vCPUs (AMD EPYC).", "r²SCAN single point with band energies, 2 runs (10 atoms, 24 k-points): 18 s (bands at 9 k-points) and 37 s (bands at 47 k-points) on 4 vCPUs (AMD EPYC).", "HSE06 single point with band energies (10 atoms, 48 k-points, bands at 2 k-points): 39 s on 32 vCPUs (AMD EPYC).", "r²SCAN+SOC single point with band energies (10 atoms, 24 k-points, with a search for the band edges over many further k-points): 37 s on 16 vCPUs (AMD EPYC).", "r²SCAN+SOC single point with independent-particle optics (10 atoms, 162 k-points, 1,296-point k-mesh for the optics, 172 empty bands): 48 min on 32 vCPUs (AMD EPYC).", "r²SCAN single point with independent-particle optics (10 atoms, 162 k-points, 1,296-point k-mesh for the optics, 86 empty bands): 6.7 min on 16 vCPUs (AMD EPYC).", "r²SCAN single point with independent-particle optics (10 atoms, 48 k-points, 86 empty bands): 9.9 min on 4 vCPUs (AMD EPYC).", "Together these used 29 vCPU-hours."]}}